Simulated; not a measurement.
{"formula": "CrO(SeO4)", "space_group": "P-1", "property": "band gap", "method": {"name": "HSE06, without phonons or spin–orbit coupling", "program": "dft", "known_error": "In our tests on 44 magnetic insulators of 3d metals, HSE06 missed the measured gap, mostly an edge of absorption, by 0.7 eV on average, and was usually too wide."}, "notes": ["Whether the gap is direct is judged in the zone of the magnetic cell, which is twice as large as the crystal's primitive cell and folds its bands.", "HSE06 can hold up moments and open a false gap in a compound that is really a metal, as many with one d electron or a mixed valence are.", "The remaining notes are on the crystal's structure and ground state.", "r²SCAN can choose the wrong magnetic order, or give one to a crystal that really has none."], "caution": "The crystal's structure or ground state is in some doubt; see the notes after the results.", "structure": {"cell": {"a": 5.242, "b": 5.265, "c": 7.008, "alpha": 109.67, "beta": 109.46, "gamma": 91.14}, "sites": [["Cr", "1a", 0, 0, 0], ["Cr", "1b", 0, 0, 0.5], ["Se", "2i", 0.3788, 0.6244, 0.2512], ["O", "2i", 0.0442, 0.9585, 0.7419], ["O", "2i", 0.2507, 0.7336, 0.0482], ["O", "2i", 0.2748, 0.7575, 0.4583], ["O", "2i", 0.2855, 0.3237, 0.6558], ["O", "2i", 0.3174, 0.2908, 0.1579]], "relaxed_in": "r²SCAN", "starting_structure": "a calculated one from the Alexandria database"}, "values": {"band_gap_eV": 1.07, "gap_type": "direct", "least_direct_gap_eV": 1.07}, "ground_state": {"method": "r²SCAN", "program": "dft", "energy_above_hull_meV_per_atom": 55, "band_gap_eV": 0.39, "magnetic_order": "antiferromagnetic", "kind_of_order_is_decided_in_this_method": false}, "notes_on_the_results": {"notes": ["The remaining notes are on the crystal's structure and ground state.", "The magnetic order is undecided, since the lowest states are too close to rank with confidence."]}, "run_times": {"this_property": ["HSE06 single point with band energies (28 atoms, 3×3×3 k-mesh, bands at 8 k-points, spin-polarised): 2.0 min on 16 vCPUs (AMD EPYC)."]}}